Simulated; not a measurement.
{"formula": "MnRh3S4", "space_group": "P-43m", "property": "electric field gradients and quadrupole couplings", "method": {"name": "r²SCAN", "program": "dft", "known_error": "In our tests on 74 crystals, none a known magnet or with a U, 83 quadrupole couplings lay typically 10% from the measured ones, but small ones can be far off, and in four salts with nearly degenerate d orbitals Fe's Mössbauer splittings were mostly 1.6 to 3 times too large."}, "notes": ["The gradients are for atoms at rest. Vzz is the tensor's principal value of largest size. A coupling is the size of eQVzz/h, for the isotope's tabulated quadrupole moment Q (Stone, IAEA, INDC(NDS)-0833, 2021).", "The remaining notes are on the crystal's structure and ground state.", "Without a U, r²SCAN can turn an insulating sulfide or selenide with moments into a metal, as r²SCAN did GaV₄S₈ in our tests, though most such metals had no gap in HSE06 either.", "r²SCAN can give a metal moments that are too large, or that the real one lacks, and can choose the wrong order."], "caution": "Some of these results are doubtful; see the notes after them.", "values": {"sites": {"Mn": {"Vzz_1e21_V_per_m2": 0.08, "asymmetry": 0.0, "isotope": "55Mn", "quadrupole_coupling_size_MHz": 0.607, "highest_NQR_line_MHz": 0.182}, "Rh": {"Vzz_1e21_V_per_m2": -3.24, "asymmetry": 0.31}, "S": {"Vzz_1e21_V_per_m2": -6.68, "asymmetry": 0.09, "Vzz_axis": "along ⟨111⟩ (towards a neighbouring Mn)", "isotope": "33S", "quadrupole_coupling_size_MHz": 11.2, "highest_NQR_line_MHz": 5.61}}}, "structure": {"cell": {"a": 5.385}, "sites": [["Mn", "1a", 0, 0, 0], ["Rh", "3d", 0.5, 0, 0], ["S", "4e", 0.2362, 0.2362, 0.2362]], "relaxed_in": "r²SCAN", "starting_structure": "a calculated one from the Alexandria database"}, "ground_state": {"method": "r²SCAN", "program": "dft", "energy_above_hull_meV_per_atom": 284, "magnetic_order": "antiferromagnetic", "kind_of_order_is_decided_in_this_method": false}, "notes_on_the_results": {"notes": ["Among the atoms of S, Vzz lies along 4 different directions.", "By Löwdin's projections, S's p orbital along the axis of Vzz holds 1.53 electrons, and the two across it 1.40 each on average. These counts move charge from anions to cations, so they compare only between sites with like neighbours, and to about 0.03 electron. In our tests an imbalance of under 0.2 electron followed the gradient poorly.", "At Mn and Rh, a coarser mesh of k-points may change the gradient by up to a quarter, or by 0.04 × 10²¹ V/m² where it is small.", "The gradients are those of the magnetic state, whose order, uneven filling of the orbitals or slight distortion can give a site a gradient or an asymmetry that the structure's symmetry forbids. Where it makes a site's atoms differ, the largest is given. Vzz runs from −3.24 to −2.10 at Rh. An NQR line leaves out the hyperfine field of that order, which would split it.", "The remaining notes are on the crystal's structure and ground state.", "The magnetic order is undecided, since the lowest states are too close to rank with confidence.", "In its magnetic order, a distortion strains the crystal by up to 0.5%, which is averaged out in the structure that is given."]}, "run_times": {"this_property": ["r²SCAN single point with electric field gradients, 2 runs (16 atoms, spin-polarised): 56 s (300 k-points) and 77 s (588 k-points) on 16 vCPUs (AMD EPYC).", "r²SCAN single point (16 atoms, 432 k-points, spin-polarised): 94 s on 16 vCPUs (AMD EPYC).", "Together these used 61 vCPU-minutes."]}}